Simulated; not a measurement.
{"formula": "K3Cd2SbO6", "space_group": "C2/m", "property": "doping limits", "method": {"name": "r²SCAN supercells of the charged native defects, at one k-point, corrected for their size, and set against HSE06's band edges", "program": "VASP 6.6.1, with our DFT code for the band edges and the permittivity, and pydefect 0.10.1 for the correction", "known_error": "Where two crystals' limits differed by 0.75 eV or more, the one with the lower value had reached the higher measured carrier density in 26 of 26 p-type pairs, mostly against three oxides, and 36 of 47 n-type ones, and in wide gaps the limits can be too hopeful by 0.7 eV or more."}, "notes": ["The limits are from vacancies of K, Cd, Sb and O; interstitial K, Cd, Sb and O; the antisites O on K, O on Cd, O on Sb, K on O, Cd on O, Cd on K, Sb on O, Sb on K, Sb on Cd, K on Cd and Cd on Sb. Net charges are in brackets, with any spin. With its electrons paired, each is taken at its usual charges, or, if it has none, at growing charges of both signs, up to one that is too great for it, and beyond 4 only as far as its ions' full charges lead. Unpaired electrons are tried where one of those states has a level for them. A listed state needn't be the defect's stable one anywhere in the gap, and at a high charge may include carriers that the host traps beside it. The supercell has 60 atoms, and its images lie 9.8 Å apart. There, at one mean-value k-point, away from Γ, VASP relaxed 152 defect structures with PBEsol, and then, with r²SCAN, each defect's best at each charge that it held. A relaxation stops, often at its first step in the second functional, once it is predicted to gain under 4 meV more in the first or 8 meV in the second, and that gain is counted. One that runs out of steps may have up to 50 meV left. The size correction (after Kumagai and Oba) uses a static permittivity of 7.8 to 11.8 by axis.", "A limit is the Fermi level at which the first of these native defects costs nothing, and says nothing of whether a dopant dissolves or is shallow.", "The remaining notes are on the crystal's structure and ground state.", "The gap of an oxide of Zn, Cd, In or tetravalent Sn in r²SCAN is often half the real one."], "caution": "Some of these results are doubtful; see the notes after them.", "structure": {"cell": {"a": 5.797, "b": 10.029, "c": 6.353, "beta": 107.64}, "sites": [["K", "2a", 0, 0, 0], ["K", "4g", 0, 0.324, 0], ["Cd", "4h", 0, 0.1659, 0.5], ["Sb", "2d", 0, 0.5, 0.5], ["O", "4i", 0.2735, 0, 0.6895], ["O", "8j", 0.2084, 0.3542, 0.6859]], "relaxed_in": "r²SCAN", "starting_structure": "a calculated one from the Alexandria database"}, "values": {"host_band_gap_eV": 3.33, "p_type_limit_above_valence_band_eV": 0.54, "n_type_limit_below_conduction_band_eV": -0.1, "growth_for_these_limits": "the best for each doping"}, "ground_state": {"method": "r²SCAN", "program": "our DFT code", "energy_above_hull_meV_per_atom": 0, "magnetic_order": "none"}, "notes_on_the_results": {"notes": ["Aligned by the mean electrostatic potential, HSE06's valence-band top lies 0.76 eV below r²SCAN's, and its conduction-band bottom 0.24 eV above r²SCAN's, whose gap is 2.32 eV with the supercell's settings. These values leave out spin–orbit coupling, which hardly changes the ground state's gap. The chemical potentials are bounded by the crystal's competing phases, calculated in our DFT code with r²SCAN at 0 K, and by O₂ at 1000 K and 1 bar, with free energies from CODATA and the NIST-JANAF tables. Any lower form of its own formula is ignored.", "p-type limit: 0.54 eV, counted from the valence-band top into the gap. With the Fermi level there, the O vacancy (2+) costs nothing. This is in the growth that favours p-type doping most, with chemical potentials, counted from the elements at 0 K, of −1.44 eV for K, −1.41 eV for Cd, −5.66 eV for Sb and −1.10 eV for O, in equilibrium with O₂ gas at 1000 K and 1 bar, solid CdO from the Materials Project, solid K₂CdO₂ from the Materials Project and solid K₂Cd₂O₃ from the Materials Project.", "In that growth, with the Fermi level at the valence-band top, the formation energies, in the order in which the donors would pin it, are −1.09 eV for the O vacancy (2+), −0.52 eV for Cd on K (+), −1.07 eV for Sb on Cd (3+), 0.31 eV for K on O (3+), 0.56 eV for Sb on K (4+), 1.07 eV for Sb on Cd (2+, spin 1/2), 1.68 eV for Sb on K (3+, spin 1/2), 1.38 eV for interstitial Cd (2+), 2.81 eV for Cd on O (4+), 2.42 eV for Cd on O (3+, spin 1/2), 0.82 eV for the O vacancy (+, spin 1/2), 5.06 eV for interstitial Sb (5+), 2.03 eV for Sb on K (2+), 2.10 eV for K on O (2+, spin 1/2), 5.89 eV for Sb on O (5+), 2.67 eV for Cd on O (2+), 5.36 eV for interstitial Sb (4+, spin 1/2), 6.82 eV for Sb on O (4+, spin 1/2), 5.50 eV for interstitial Sb (3+), 2.06 eV for interstitial K (+), 7.43 eV for Sb on O (3+), 5.85 eV for O on Cd (2+), 2.95 eV for Sb on Cd (+), 7.46 eV for interstitial Sb (2+, spin 1/2), 4.05 eV for K on O (+), 8.74 eV for Sb on O (2+, spin 1/2), 4.44 eV for interstitial Cd (+, spin 1/2), 4.57 eV for O on K (+), 4.65 eV for O on Cd (+, spin 1/2), 5.18 eV for Cd on O (+, spin 1/2), 6.26 eV for O on Sb (+, spin 2) and 10.20 eV for Sb on O (+, spin 1). Where a defect costs more at a greater charge, by these energies it never takes that charge with the Fermi level in the gap. Around the O vacancy (2+), its nearest Sb (at first 2.03 Å away) moves about 0.25 Å outwards, and its 2 nearest Cd (at first 2.36 Å away) move about 0.15 Å outwards.", "n-type limit: −0.10 eV, counted from the conduction-band bottom into the gap, and so inside the band. Only with the Fermi level there would the K vacancy (−) and Cd on Sb (3−) cost nothing. In a gap this wide, the error in that edge leaves it open whether n-type doping is hindered. This is in the growth that favours n-type doping most, with chemical potentials, counted from the elements at 0 K, of −0.70 eV for K, −0.04 eV for Cd, −1.96 eV for Sb and −2.54 eV for O, in equilibrium with solid KCd₁₃ from the Materials Project and solid K₃SbO₃ from the Materials Project.", "In that growth, with the Fermi level at the conduction-band bottom, the formation energies, in the order in which the acceptors would pin it, are 0.10 eV for the K vacancy (−), 0.29 eV for Cd on Sb (3−), 0.16 eV for K on Cd (−), 1.09 eV for the Cd vacancy (2−), 1.33 eV for Cd on Sb (2−, spin 1/2), 5.05 eV for the Sb vacancy (5−), 5.17 eV for the Sb vacancy (4−, spin 1/2), 3.93 eV for O on K (3−), 11.02 eV for O on Sb (7−), 9.50 eV for O on Sb (6−, spin 1/2), 8.74 eV for O on Sb (5−), 3.51 eV for O on K (2−, spin 1/2), 8.32 eV for O on Sb (4−, spin 1/2), 4.24 eV for interstitial O (2−), 5.14 eV for O on Cd (2−), 8.23 eV for O on Sb (3−), 3.83 eV for the Cd vacancy (−, spin 1/2), 3.92 eV for O on K (−), 4.08 eV for interstitial O (−, spin 1/2), 8.99 eV for O on Sb (2−, spin 1/2), 6.08 eV for O on Cd (−, spin 1/2), 6.18 eV for Sb on O (−) and 10.43 eV for O on Sb (−, spin 1). Where a defect costs more at a greater charge, by these energies it never takes that charge with the Fermi level in the gap. Around the K vacancy (−), its 6 nearest O (at first 2.64 to 2.83 Å away) move about 0.05 Å outwards.", "HSE06 often falls short in a gap this wide. DD-RSH-CAM, a hybrid whose exact exchange follows the crystal's screening in r²SCAN, puts the band edges 4.9 eV apart, by our DFT code and without spin–orbit coupling. In oxides that is often 0.5 eV or more too wide. With its edges in place of HSE06's, the same defects would give a p-type limit of 1.73 eV and an n-type limit of 0.29 eV. In our tests on four oxides and nitrides, published n-type limits lay within about 0.2 eV of DD-RSH-CAM's, and three p-type ones between the two hybrids'.", "O on K (3+), O on K (2+), O on Cd (4+), O on Cd (3+), O on Sb (3+), O on Sb (2+), Sb on O (7+) and Sb on O (6+) are left out, since each doesn't hold that charge here, and takes electrons from the valence band or from distant atoms. O on Cd (4−), O on Cd (3−), K on O (−), Cd on O (2−), Cd on O (−), Sb on O (3−) and Sb on O (2−) are left out, since each doesn't hold that charge here, and gives electrons to the conduction band or to distant atoms. Whether a defect holds a charge was tested only in PBEsol or r²SCAN, so a state that is left out might be held with the Fermi level between r²SCAN's band edge and HSE06's. Both limits lie beyond r²SCAN's own band edges, so such a state could pin the Fermi level sooner. One of the runs for O on Cd (4−) gave no usable energy, so a cheaper form may have been missed. A hole or an electron in a wide orbital that is made of a band's own states is taken to move with that band's edge from r²SCAN to HSE06. The formation energies above include that change, which is 0.24 eV for interstitial Cd (+, spin 1/2), 1.53 eV for O on K (+), 1.53 eV for O on Cd (2+) and 0.76 eV for the Cd vacancy (−, spin 1/2)."]}, "run_times": {"this_property": ["Our DFT code, r²SCAN single point (12 atoms, 60 k-points): 20 s on 4 vCPUs (Intel Xeon Platinum 8259CL).", "Our DFT code, HSE06 single point with band energies (12 atoms, 63 k-points, bands at 4 k-points): 2.4 min on 16 vCPUs (Intel Xeon).", "Our DFT code, r²SCAN single point with band energies (12 atoms, 5×5×5 k-mesh, bands at 4 k-points): 20 s on 4 vCPUs (Intel Xeon).", "Our DFT code, r²SCAN DFPT Γ-point phonons, permittivity and Born charges with their ground state (12 atoms, 100 k-points, further k-points of its own for the field's response): 39 s on 16 vCPUs (Intel Xeon).", "pydefect, finite-size charge corrections, 211 runs: 1 to 4 s each on 4 vCPUs, summing to 7.0 min.", "Our DFT code, r²SCAN DFPT permittivity and Born charges with their ground state (12 atoms, 100 k-points, further k-points of its own for the field's response): 4 s on one H100 GPU.", "Our DFT code, RPA@r²SCAN dielectric matrix at one q-point with its ground state (12 atoms, 3 k-points, 734 empty bands, 150 eV screening cutoff): 14 s on 16 vCPUs (Intel Xeon).", "Our DFT code, DD-RSH-CAM single point (12 atoms, 63 k-points): 3.6 min on 16 vCPUs (Intel Xeon).", "Our DFT code, DD-RSH-CAM's screened stand-in single point with band energies (12 atoms, 63 k-points, bands at 4 k-points): 76 s on 16 vCPUs (Intel Xeon).", "Its runs, timed or not, include those on the perfect crystal, and any on an element, but not those behind its hull of competing phases."]}}